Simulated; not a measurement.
{"formula": "NaOH", "space_group": "P2_1/m", "property": "surface energy and band edges", "of": {"face": "(0 0 1)", "termination": "H, with O at 0.78 Å beneath it as cut"}, "method": {"name": "r²SCAN+rVV10 on a slab, with HSE06 for the band edges that are marked so", "program": "dft", "known_error": "In our tests on ten faces, ionisation energies were on average 0.4 eV off in HSE06 and 0.8 in r²SCAN, and up to 1.1 and 1.7 too low (MgO), and seven faces' affinities 0.3 and 0.4 eV off on average, and up to 0.9 and 1.2; the surface energy is untested."}, "notes": ["The band edges are the crystal's own, and leave out the face's states in the gap.", "The cut breaks only long contacts, 17.3 Na–O (2.87 Å) per nm², for the two new faces together.", "The slab is bare and stoichiometric. A learned potential (PET-OMat) chose its cut and starting positions, from which r²SCAN+rVV10 relaxed it, with its middle held. A reconstruction may have been missed.", "The remaining notes are on the crystal's structure and ground state.", "The gap in r²SCAN+rVV10 is typically 20 to 30% too narrow, by our tests."], "caution": "Some of these results are doubtful; see the notes after them.", "values": {"surface_energy_J_per_m2": 0.19, "ionisation_energy_eV": 4.24, "electron_affinity_eV": 0.01, "ionisation_energy_hse06_eV": 5.0, "electron_affinity_hse06_eV": -0.37, "gap_at_face_eV": 3.41, "empty_surface_states_below_conduction_bottom_eV": 0.82, "tensile_surface_stress_averaged_over_directions_N_per_m": 0.5, "outer_atoms_move_out_from_slab_middle_A": {"H": 0.18}}, "structure": {"cell": {"a": 3.328, "b": 3.47, "c": 5.14, "beta": 101.31}, "sites": [["Na", "2e", 0.1919, 0.25, 0.301], ["O", "2e", 0.2914, 0.25, 0.758], ["H", "2e", 0.5072, 0.25, 0.9131]], "relaxed_in": "r²SCAN+rVV10", "starting_structure": "a calculated one from the Materials Project", "slab": {"atoms": 24, "thickness_A": 20.2, "surface_cell": {"a": 3.33, "b": 3.47, "gamma": 90.0}}}, "ground_state": {"method": "r²SCAN+rVV10", "program": "dft", "energy_above_hull_meV_per_atom": 10, "magnetic_order": "none"}, "notes_on_the_results": {"notes": ["The lowest of the face's empty states lies only 0.83 eV under the vacuum level, and so may reach well outside the face.", "The remaining notes are on the crystal's structure and ground state.", "The crystal lies 10 meV per atom above another structure of this formula, one from the Materials Project in space group Pbcm."]}, "run_times": {"this_property": ["The learned potential PET-OMat, first guess at the structure, which DFT may not use (6 atoms): 8 s on 4 vCPUs (AMD EPYC).", "The learned potential PET-OMat, screening and relaxations of candidate slabs, 3 runs (at most 128 atoms): from 82 s (1 face) to 4.0 min (12 faces) on 16 vCPUs (AMD EPYC), summing to 6.8 min.", "r²SCAN+rVV10 relaxation in a fixed cell, 6 runs (cell with vacuum): from 9 s (24 atoms, 25 k-points, 2 steps) to 22 s (30 atoms, 12 k-points, 6 steps) on 16 vCPUs, summing to 97 s.", "r²SCAN+rVV10 single point, 7 runs: from 8 s (6 atoms, 210 k-points) to 21 s (18 atoms, 42 k-points, cell with vacuum) on 4 vCPUs (Intel Xeon), summing to 88 s.", "r²SCAN+rVV10 single point, 5 runs (cell with vacuum): from 9 s (24 atoms, 42 k-points) to 18 s (48 atoms, 20 k-points) on 16 vCPUs (Intel Xeon), summing to 63 s.", "r²SCAN+rVV10 single point with band energies, 3 runs (cell with vacuum): from 14 s (24 atoms, 42 k-points, bands at 49 k-points) to 39 s (48 atoms, 20 k-points, bands at 38 k-points) on 16 vCPUs (Intel Xeon), summing to 91 s.", "r²SCAN+rVV10 single point with band energies, 2 runs (6 atoms, bands at 1 k-point): 7 s (90 k-points) and 7 s (120 k-points) on 4 vCPUs (Intel Xeon).", "HSE06 single point with band energies (6 atoms, 90 k-points, bands at 1 k-point): 5 s on 16 vCPUs (Intel Xeon).", "HSE06 single point, 3 runs (cell with vacuum): from 9 s (18 atoms, 16 k-points) to 15 s (30 atoms, 9 k-points) on 16 vCPUs, summing to 36 s.", "Together these used 3.2 vCPU-hours.", "These runs were for 3 cuts of its faces together."]}}